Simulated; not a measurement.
{"title": "W dissolved in Hf", "series": ["Guests in Hf, on the host's site", "W in elemental metals, on the host's site"], "method": "Plane-wave PAW DFT in our DFT code, in a neutral periodic cell of the ideal crystal, of fixed size, at 0 K, with no zero-point energy or spin–orbit coupling. The learned potential PET-MAD-S 1.6 proposed starting structures, and gives none of the values. r²SCAN relaxed them with quicker settings: a 2×2×2 k-mesh, a smearing of 0.2 eV, coarser grids, larger cores for a host's late metals, and plane waves that fade out around 390 eV. r²SCAN's energies are single points at those structures, on a 5×5×5 mesh (interpolated from a coarser one) with that cutoff at 390 eV and a search for lower electronic and magnetic states, and are extrapolated from a smearing of 0.1 eV to none. PBEsol, RPBE and optB86b-vdW gave single points on the coarse mesh, with spin only where r²SCAN has moments and with those structures stretched to each one's own lattice, and take r²SCAN's correction for the mesh.", "definitions": "A solution energy is that of putting one guest atom in the crystal, and is positive where that costs energy. The guest comes from body-centred cubic W. A removed host atom joins the host. A relaxation volume is by how much the defect would swell the crystal at a fixed shape (which the bulk modulus also assumes), from the cell's pressure. The strain energy is roughly what that swelling would take off the solution energy, and hasn't been taken off. A route's highest saddle includes the making of any vacancy, and so is its activation energy in equilibrium, along its easiest direction. Routes and sites that aren't listed aren't compared, and may be lower.", "known_errors": "These solution energies haven't been checked against measurements. In metals, solutes' activation energies by vacancies were on average 6% off the measured ones, and their differences 74%. That misses our mark for the differences. In tests, a final mesh 1.6 times as dense moved 9 solution energies by 0.03 eV on average (0.9% of their size, and 0.06 eV at most). Cells of twice the size moved 15 solution energies by 0.05 eV on average (1.4% of their size, and 0.19 eV at most). VASP in our DFT code's place moved 9 solution energies by 0.01 eV on average (0.3% of their size, and 0.03 eV at most).", "host": {"name": "Hf", "structure": "hexagonal close-packed", "space_group": "P6_3/mmc (194)", "r²SCAN lattice constants, Å": [3.199, 3.199, 5.047], "r²SCAN bulk modulus, GPa": 110, "supercell": "96 sites, at least 12.79 Å from their images"}, "sites": {"on the Hf site": {"solution energy, eV": {"r²SCAN": 1.43, "PBEsol": 1.34, "RPBE": 1.34, "optB86b-vdW": 1.29}, "agreement": "r²SCAN, PBEsol, RPBE and optB86b-vdW put it from 1.29 to 1.43 eV, a spread of 10% of r²SCAN's value.", "in r²SCAN": {"guest's nearest atoms' distances, Å": {"Hf": [2.93, 2.97, 2.97, 2.99, 3.05, 3.05, 3.07, 3.2, 3.2, 3.26, 3.31, 3.41]}, "guest's moment, μB": 0.0, "relaxation volume, Å³": -7.7, "those distances in the perfect crystal, Å": {"Hf": [3.13, 3.13, 3.13, 3.13, 3.13, 3.13, 3.2, 3.2, 3.2, 3.2, 3.2, 3.2]}, "guest's distance from the site, Å": 0.27, "largest move of a host atom, Å": 0.09, "strain energy of the fixed cell, eV": 0.01, "atoms around the guest (x y z from it, Å)": "Hf 1.51 -2.52 0.00; Hf 1.48 -0.65 -2.49; Hf 1.48 -0.65 2.49; Hf -1.66 -2.49 0.00; Hf -1.66 -0.63 -2.49; Hf -1.65 -0.63 2.49; Hf 3.05 0.27 0.00; Hf -0.10 2.02 -2.47; Hf -0.10 2.02 2.47; Hf -3.25 0.29 0.00; Hf 1.51 2.95 0.00; Hf -1.71 2.95 0.00"}}}, "compared": {"each route's highest saddle over the guest on its lowest site, eV": {"by vacancies": {"r²SCAN": 3.27, "PBEsol": 3.07, "RPBE": 2.95, "optB86b-vdW": 3.02}}}, "run_times": ["r²SCAN relaxation of the perfect supercell, in our DFT code (96 atoms): 105 s on 16 vCPUs (AMD EPYC).", "r²SCAN single points at the full cutoff, on the fine mesh with a search for lower electronic states, and on the coarse mesh, in our DFT code, 2 runs (96 atoms): 1,096 to 1,167 s each on 32 vCPUs (AMD EPYC).", "single points in PBEsol, RPBE, optB86b-vdW, in our DFT code, 2 runs (96 atoms): 333 to 394 s each on 8 vCPUs (AMD EPYC).", "relaxations of a reference crystal or molecule in each functional, in our DFT code, 4 runs (1 to 2 atoms): 4 to 14 s each on 8 vCPUs (AMD EPYC).", "a search for single sites' forms with the learned potential PET-MAD-S 1.6, which only proposes structures (96 atoms): 73 s on 4 vCPUs (AMD EPYC).", "r²SCAN relaxations of one site, in our DFT code (96 atoms): 501 s on 8 vCPUs (Intel Xeon)."]}